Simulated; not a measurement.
{"formula": "ZrFe4P2", "space_group": "P4_2/mnm", "property": "dilute substitutional solute", "of": {"solute": "Pd"}, "method": {"name": "r²SCAN supercell, relaxed in a fixed cell and corrected for its strain", "program": "dft", "known_error": "In pure non-magnetic metals, plain r²SCAN missed 22 measured heats of solution by 0.13 eV on average and up to 0.5, 32 changes of volume by 0.6 Å³ and up to 3.8, with transition metals' the worst, and 18 bindings with a vacancy by 0.07 eV and up to 0.2, and all three heats at saturation were 0.3 to 0.7 eV too high; no compound was checked; no magnet was checked in this functional."}, "notes": ["One atom of Pd took the place of one of Fe or Zr or P in a ferromagnetic supercell of 56 atoms that repeats every 9.9 Å, and the atoms were relaxed in the fixed cell. Each of three unlike sites was calculated.", "The remaining notes are on the crystal's structure and ground state.", "r²SCAN can give a metal moments that are too large, or that the real one lacks, and can choose the wrong order."], "structure": {"cell": {"a": 7.029, "c": 3.637}, "sites": [["Zr", "2a", 0, 0, 0], ["Fe", "8i", 0.1598, 0.5898, 0], ["P", "4f", 0.289, 0.289, 0]], "relaxed_in": "r²SCAN", "starting_structure": "a calculated one from the Materials Project"}, "values": {"replaces": "Fe", "heat_of_solution_from_its_element_eV": 0.01, "chemical_potential_of_the_replaced_atom_for_that_heat_from_its_element_eV": -0.03, "heat_of_solution_at_saturation_eV": 0.46, "change_of_volume_Å3_per_solute_atom": 5.2, "solute_moment_μB": 0.2}, "ground_state": {"method": "r²SCAN", "program": "dft", "energy_above_hull_meV_per_atom": 0, "magnetic_order": "ferromagnetic"}, "notes_on_the_results": {"notes": ["Its heat of solution on Fe is 0.01 eV, counted from fcc Pd (space group Fm-3m, ferromagnetic in r²SCAN, unlike the real metal; the moments lower that metal by about 10 meV per Pd atom). That is for the growth of the host that favours the solute most, with a chemical potential, counted from the element at 0 K, of −0.03 eV for Fe, in equilibrium with solid ZrP from the Materials Project and solid ZrFe₅P₃ from our own calculations. The heat would be 1.20 eV on Zr and 1.47 eV on P, in the growth that favours each. So those differences needn't be site preferences. The Pd prefers the site of Fe to that of Zr by 1.25 eV where the host is grown poorest in Fe, the site of Fe to that of Zr by 1.16 eV where it is poorest in Zr, and the site of Fe to that of Zr by 1.34 eV where it is poorest in P. At saturation the heat on Fe is 0.46 eV, with chemical potentials, counted from the elements at 0 K, of −0.45 eV for Pd and −0.03 eV for Fe, in equilibrium with solid ZrP from the Materials Project, solid ZrFe₅P₃ from our own calculations and solid ZrPd₃ from the Materials Project. That heat depends on how stable solid ZrFe₅P₃ really is, for which only a predicted structure was used. The higher the heat at saturation, the less dissolves.", "With the Pd on Fe, relaxing moves the nearest atoms: 3 P by 0.08 Å outwards on average; 6 Fe by between 0.03 Å inwards and 0.21 Å outwards. The Pd ends 0.14 Å off the site, and as nearest neighbours has 3 P at 2.36 to 2.38 Å and 6 Fe at 2.59 to 2.68 Å. By the cell's stress and the host's bulk modulus, each atom of Pd would swell the crystal by 5.2 Å³, or 41% of a mean atom's volume. For the fixed cell's strain, 0.01 eV has been taken off its energy there. The Pd has a moment of 0.16 μB, along the host's. It changes the crystal's net moment by −2.40 μB.", "On Zr the Pd would change the volume by −1.8 Å³, has next to no moment, and has 6 P at 2.80 to 2.94 Å and 12 Fe at 3.02 to 3.08 Å. On P it would change the volume by +11.0 Å³, has a moment of 0.43 μB along the host's, and has 6 Fe at 2.46 Å and 3 Zr at 2.86 to 2.93 Å.", "No site between the atoms was calculated. Each cell was relaxed again after the Pd had been pushed 0.3 Å off its place, so that no symmetry could hold it. That gained no more than 0.02 eV. A lower form may still have been missed. Zero-point motion and the entropy of vibrations are left out."]}, "run_times": {"this_property": ["Choice of a supercell: 1 s on 16 vCPUs (Intel Xeon).", "r²SCAN single point, 12 runs (spin-polarised): from 19 s (14 atoms, 800 k-points) to 6.0 min (56 atoms, 200 k-points) on 16 vCPUs, summing to 20 min.", "r²SCAN relaxation in a fixed cell, 9 runs (56 atoms, 3×3×3 k-mesh, spin-polarised): from 34 s (4 steps) to 4.8 min (6 steps) on 16 vCPUs, summing to 19 min.", "Together these used 10 vCPU-hours.", "Its runs, timed or not, include those on the perfect crystal, but not any shared ones behind its elements' energies and its competing phases."]}}